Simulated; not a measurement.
{"material": "Y on AlGaSb₂(110)", "family": "semiconductors under one contact", "design": {"semiconductor": "AlGaSb2", "face": "(110)", "contact": "Y"}, "name": "Y on AlGaSb₂(110)", "semiconductor": "AlGaSb2", "semiconductor_face": "(110)", "contact": "Y", "contact_structure": "hcp", "contact_space_group": "P6_3/mmc", "spin": "none, so any magnetic order is left out", "terminating_element": null, "segregated_element": null, "method": "Periodic cells of alternating semiconductor and contact, each with two interfaces and its own orientation of the contact, which takes the strain. The learned potential PET-MAD chose each cell's endings and arrangement. Our DFT code then relaxed all but the semiconductor's middle in r²SCAN (PAW, 480 eV). A barrier joins r²SCAN's Fermi level to the bulk's HSE06 band edges through the electrostatic potential in that middle, with spin–orbit coupling in the valence edge. It and the interface energy are means of the cell's two interfaces. The interface energy is against the bulk semiconductor and the strained contact, whose strain energy is the learned potential's, at the chemical potentials given, which are in the middle of any range that is left free, and against the pure element for any added atoms. That with no reservoir has each cell at the potentials that favour it least, of those that the two crystals allow with the difference between the two mixed elements held as given. A relaxation has settled once its forces are under 0.12 eV/Å and the next step promises under 0.03 eV, or once they are under 0.35 eV/Å and two steps have gained under 0.03 eV.", "check_against_measurements": {"summary": "The calculated electron barriers were compared with 84 published values, for cleanly laid metals and a few silicides on 16 semiconductors, and their difference between two semiconductors under one contact was 0.42 eV off (root mean square), or 0.38 eV without two partly finished cases. Diamond, SiC, GaN and ZnO were then set aside, as their barriers had been 0.6 to 1.2 eV off in separate checks of changing the contact, and on the other eleven it was 0.30 eV off, against 0.58 eV for predicting none, with barriers that were 0.16 eV too low on average, and nearly 0.4 eV on ZnS, ZnTe and CdTe. The difference between two contacts on one III–V crystal was worse than predicting none, and so was that between two nitrides or other such compounds on Si or Ge. On Ge, counting a later comparison, six of the seven contacts that were calculated under 0.35 eV measure 0.49 to 0.60. The ordered alloys, InAs, GaSb, AlSb, AlP, BP, BAs, BeTe, CdSe, the polar faces of CdS, compound contacts on any of these but Si and Ge, hole barriers, interface energies and the effect of changing the face are unchecked.", "properties": {"electron barrier": {"bar": "missed, with an error in a change of 0.42 eV, against a bar of 0.40 and 1.50 for predicting no change, once two partly finished cases are counted", "least_change_taken_as_resolved": "0.45 eV"}}, "failed": {"a barrier's change between two contacts on one III–V crystal": "an error in a change of 0.22 eV, against a bar of 0.40 and 0.17 for predicting no change", "a barrier's change between two nitrides or other such compounds on Si or Ge": "an error in a change of 0.36 eV, against a bar of 0.40 and 0.26 for predicting no change"}}, "notes": ["every interface is clean and at 0 K; the search lets the outer 3 to 4 Å of each crystal mix, which for a reactive metal can take up most or all of the contact, as that may be only 11 Å thick", "the search is short and can miss the lowest arrangement, and the barriers have no image lowering or band bending", "the k-mesh is shifted to leave out the zone's centre, so states at a band's very edge aren't sampled; a negative barrier means that the Fermi level lies in the band, and its size is rough", "VASP supplied the band edges' small steps from the k-mesh to the true extrema, and the spin–orbit shift", "the two mixed elements' chemical potentials differ as the energies of formation of AlSb and GaSb do, or as nearly as the contact allows", "AlGaSb₂ is an ordered crystal, which stands for the alloy with equal parts", "a parent compound's calculated gap is 0.2 to 0.4 eV too narrow, so this crystal's is probably narrower than the real alloy's"], "caution": "Some of these results are doubtful; see the notes after them.", "electron_barrier_eV": 0.33, "hole_barrier_eV": 0.52, "hse06_band_gap_eV": 0.85, "interface_energy_J_per_m2": -2.36, "interface_energy_with_no_reservoir_J_per_m2": -2.29, "values_are": "means over the cells", "cells_without_a_result": 0, "barrier_standard_error_eV": 0.1, "barrier_standard_error_is": "from the difference between a cell's two interfaces", "chemical_potentials_against_the_elements_eV": {"Al": -0.3, "Ga": -0.23, "Sb": -0.23, "Y": 0.0}, "cells": [{"contact_face": "(10-10)", "contact_strains_percent": [2.3, -6.3], "area_angstrom2": 80.4, "formula": "Al19Ga20Sb42Y36", "electron_barrier_eV": 0.33, "hole_barrier_eV": 0.52, "interface_energy_J_per_m2": -2.43, "rough_electron_barriers_at_the_semiconductors_upper_and_lower_faces_from_the_field_in_its_middle_eV": [0.46, 0.19], "depth_of_the_deepest_atom_whose_bonding_differs_from_the_bulks_angstrom": 4.4, "k_mesh": [4, 4, 1], "largest_force_eV_per_angstrom": 0.088, "relaxation_settled": true, "thickest_mixed_layer_angstrom": 7.1, "contact_atoms": 36, "contact_atoms_over_3.6_angstrom_from_the_semiconductors": 5, "structure_from_the_learned_potential": {"lattice_angstrom": [[4.358, 6.152, 0.0], [-8.716, 6.152, 0.0], [2.598, 1.874, 42.312]], "species": ["Y", "Y", "Y", "Ga", "Ga", "Sb", "Sb", "Y", "Y", "Y", "Y", "Sb", "Y", "Y", "Y", "Sb", "Sb", "Al", "Al", "Y", "Y", "Sb", "Al", "Sb", "Al", "Sb", "Ga", "Sb", "Ga", "Sb", "Ga", "Sb", "Al", "Sb", "Al", "Sb", "Al", "Ga", "Sb", "Ga", "Sb", "Ga", "Sb", "Sb", "Al", "Sb", "Al", "Sb", "Al", "Ga", "Sb", "Ga", "Sb", "Ga", "Sb", "Sb", "Al", "Sb", "Al", "Sb", "Al", "Ga", "Sb", "Ga", "Sb", "Ga", "Sb", "Sb", "Sb", "Al", "Al", "Al", "Sb", "Ga", "Ga", "Ga", "Sb", "Sb", "Sb", "Al", "Ga", "Al", "Sb", "Y", "Sb", "Y", "Sb", "Y", "Y", "Y", "Al", "Ga", "Y", "Sb", "Sb", "Sb", "Sb", "Y", "Y", "Sb", "Y", "Ga", "Y", "Y", "Y", "Y", "Y", "Y", "Y", "Y", "Y", "Y", "Y", "Y", "Y", "Y", "Y"], "cartesian_positions_angstrom": [[-4.873, 5.548, -17.621], [-2.812, 8.514, -17.679], [1.507, 5.484, -15.833], [-1.094, 7.19, -15.696], [-6.864, 6.764, -15.539], [-4.612, 10.024, -15.492], [-2.986, 4.199, -15.193], [-0.66, 2.179, -15.073], [-1.638, 10.017, -14.816], [-3.958, 7.081, -14.57], [2.039, 2.957, -13.178], [2.034, 6.254, -12.988], [-0.924, 5.379, -12.952], [-8.042, 5.657, -12.757], [-3.682, 2.882, -12.474], [-2.159, 8.216, -12.325], [-5.063, 5.72, -12.12], [-0.732, 2.274, -11.893], [1.352, 2.652, -10.208], [2.485, 5.722, -10.035], [-4.292, 7.953, -10.109], [-0.443, 4.772, -9.828], [-2.458, 2.97, -9.773], [-3.39, 10.846, -9.748], [-4.852, 4.47, -9.712], [-2.178, 7.835, -7.756], [-4.278, 6.036, -7.724], [-6.473, 7.836, -7.711], [-8.488, 6.127, -7.598], [2.204, 7.587, -7.573], [-0.137, 6.189, -7.56], [-4.358, 4.62, -5.448], [-2.179, 9.228, -5.448], [-4.358, 10.772, -5.448], [2.179, 3.076, -5.448], [0.0, 4.62, -5.448], [-2.179, 3.076, -5.448], [-4.358, 6.152, -3.269], [-2.179, 7.684, -3.269], [4.358, 6.152, -3.269], [-6.537, 7.684, -3.269], [0.0, 6.152, -3.269], [2.179, 7.684, -3.269], [-4.358, 4.62, -1.09], [-2.179, 9.228, -1.09], [-4.358, 10.772, -1.09], [2.179, 3.076, -1.09], [0.0, 4.62, -1.09], [-2.179, 3.076, -1.09], [-4.358, 6.152, 1.09], [-2.179, 7.684, 1.09], [4.358, 6.152, 1.09], [-6.537, 7.684, 1.09], [0.0, 6.152, 1.09], [2.179, 7.684, 1.09], [-4.358, 4.62, 3.269], [-2.179, 9.228, 3.269], [-4.358, 10.772, 3.269], [2.179, 3.076, 3.269], [0.0, 4.62, 3.269], [-2.179, 3.076, 3.269], [-4.358, 6.152, 5.448], [-2.179, 7.684, 5.448], [4.358, 6.152, 5.448], [-6.537, 7.684, 5.448], [0.0, 6.152, 5.448], [2.179, 7.684, 5.448], [-4.356, 10.738, 7.594], [-4.369, 4.618, 7.605], [-2.2, 9.207, 7.611], [2.174, 3.057, 7.661], [-2.167, 3.085, 7.634], [0.007, 4.623, 7.644], [-8.567, 6.079, 9.763], [-4.527, 6.155, 9.779], [-0.012, 6.258, 9.746], [-2.056, 1.444, 9.799], [-6.551, 7.89, 9.974], [-2.14, 7.84, 9.915], [-5.556, 4.102, 11.088], [-7.478, 5.473, 11.913], [-1.603, 2.746, 12.1], [-0.169, 5.013, 12.152], [-3.3, 6.207, 12.5], [-4.375, 9.236, 13.154], [2.95, 5.954, 13.03], [0.166, 8.951, 12.935], [1.344, 2.249, 13.095], [-6.213, 4.76, 14.433], [-0.449, 6.284, 14.94], [-3.484, 8.501, 15.602], [-8.185, 6.737, 15.5], [-2.315, 2.985, 15.229], [-3.502, 5.835, 15.79], [0.632, 3.335, 16.05], [2.357, 6.223, 16.164], [-0.895, 8.8, 16.515], [-5.939, 7.6, 17.358], [-3.754, 10.747, 17.677], [-1.577, 4.528, 19.666], [-0.812, 1.725, 18.569], [0.634, 7.68, 19.602], [-4.509, 4.41, 18.753], [-2.384, 7.369, 18.671], [1.345, 4.851, 18.735], [-0.48, 6.281, 21.914], [-4.948, 9.148, 20.551], [-2.787, 2.928, 21.986], [-7.021, 6.235, 20.535], [-3.897, 6.215, 21.828], [0.641, 3.071, 21.795], [-1.886, 9.402, 21.737], [2.964, 6.001, 21.763], [-0.921, 4.102, 24.766], [-6.011, 7.678, 24.298], [1.368, 6.823, 24.748], [-3.927, 10.623, 24.53]]}, "structure_relaxed_in_r2scan": {"lattice_angstrom": [[4.358, 6.152, 0.0], [-8.716, 6.152, 0.0], [2.619, 1.913, 42.264]], "species": ["Y", "Y", "Y", "Ga", "Ga", "Sb", "Sb", "Y", "Y", "Y", "Y", "Sb", "Y", "Y", "Y", "Sb", "Sb", "Al", "Al", "Y", "Y", "Sb", "Al", "Sb", "Al", "Sb", "Ga", "Sb", "Ga", "Sb", "Ga", "Sb", "Al", "Sb", "Al", "Sb", "Al", "Ga", "Sb", "Ga", "Sb", "Ga", "Sb", "Sb", "Al", "Sb", "Al", "Sb", "Al", "Ga", "Sb", "Ga", "Sb", "Ga", "Sb", "Sb", "Al", "Sb", "Al", "Sb", "Al", "Ga", "Sb", "Ga", "Sb", "Ga", "Sb", "Sb", "Sb", "Al", "Al", "Al", "Sb", "Ga", "Ga", "Ga", "Sb", "Sb", "Sb", "Al", "Ga", "Al", "Sb", "Y", "Sb", "Y", "Sb", "Y", "Y", "Y", "Al", "Ga", "Y", "Sb", "Sb", "Sb", "Sb", "Y", "Y", "Sb", "Y", "Ga", "Y", "Y", "Y", "Y", "Y", "Y", "Y", "Y", "Y", "Y", "Y", "Y", "Y", "Y", "Y"], "cartesian_positions_angstrom": [[-4.839, 5.534, -17.625], [-2.854, 8.537, -17.683], [1.479, 5.479, -15.91], [-1.158, 7.182, -15.814], [-6.808, 6.719, -15.574], [-4.631, 10.002, -15.471], [-3.005, 4.116, -15.118], [-0.636, 2.162, -15.038], [-1.643, 9.992, -14.808], [-3.951, 7.048, -14.613], [2.093, 2.887, -13.169], [2.027, 6.288, -13.056], [-0.91, 5.413, -13.067], [-8.086, 5.608, -12.843], [-3.696, 2.955, -12.362], [-2.183, 8.203, -12.342], [-5.144, 5.797, -12.125], [-0.709, 2.299, -11.918], [1.405, 2.72, -10.169], [2.476, 5.875, -10.105], [-4.249, 7.94, -10.115], [-0.4, 4.803, -9.883], [-2.398, 2.997, -9.741], [-3.451, 10.85, -9.76], [-4.888, 4.503, -9.723], [-2.19, 7.811, -7.731], [-4.306, 6.035, -7.705], [-6.502, 7.817, -7.693], [-8.513, 6.111, -7.603], [2.208, 7.589, -7.552], [-0.128, 6.181, -7.572], [-4.358, 4.62, -5.448], [-2.179, 9.228, -5.448], [-4.358, 10.772, -5.448], [2.179, 3.076, -5.448], [0.0, 4.62, -5.448], [-2.179, 3.076, -5.448], [-4.358, 6.152, -3.269], [-2.179, 7.684, -3.269], [4.358, 6.152, -3.269], [-6.537, 7.684, -3.269], [0.0, 6.152, -3.269], [2.179, 7.684, -3.269], [-4.358, 4.62, -1.09], [-2.179, 9.228, -1.09], [-4.358, 10.772, -1.09], [2.179, 3.076, -1.09], [0.0, 4.62, -1.09], [-2.179, 3.076, -1.09], [-4.358, 6.152, 1.09], [-2.179, 7.684, 1.09], [4.358, 6.152, 1.09], [-6.537, 7.684, 1.09], [0.0, 6.152, 1.09], [2.179, 7.684, 1.09], [-4.358, 4.62, 3.269], [-2.179, 9.228, 3.269], [-4.358, 10.772, 3.269], [2.179, 3.076, 3.269], [0.0, 4.62, 3.269], [-2.179, 3.076, 3.269], [-4.358, 6.152, 5.448], [-2.179, 7.684, 5.448], [4.358, 6.152, 5.448], [-6.537, 7.684, 5.448], [0.0, 6.152, 5.448], [2.179, 7.684, 5.448], [-4.364, 10.732, 7.574], [-4.378, 4.63, 7.607], [-2.202, 9.204, 7.609], [2.168, 3.054, 7.664], [-2.172, 3.093, 7.638], [0.006, 4.635, 7.647], [-8.562, 6.054, 9.756], [-4.545, 6.139, 9.801], [-0.031, 6.274, 9.761], [-2.044, 1.439, 9.788], [-6.58, 7.888, 9.972], [-2.173, 7.843, 9.918], [-5.595, 4.116, 11.147], [-7.555, 5.442, 11.93], [-1.574, 2.737, 12.09], [-0.215, 5.041, 12.172], [-3.308, 6.232, 12.559], [-4.405, 9.234, 13.19], [2.892, 5.955, 13.021], [0.23, 9.009, 12.934], [1.344, 2.219, 13.089], [-6.202, 4.771, 14.427], [-0.45, 6.258, 15.022], [-3.399, 8.479, 15.598], [-8.174, 6.806, 15.513], [-2.334, 2.955, 15.276], [-3.501, 5.824, 15.843], [0.574, 3.356, 16.072], [2.419, 6.183, 16.133], [-0.86, 8.803, 16.545], [-5.92, 7.609, 17.329], [-3.69, 10.75, 17.671], [-1.593, 4.499, 19.616], [-0.807, 1.706, 18.546], [0.655, 7.689, 19.527], [-4.529, 4.458, 18.757], [-2.376, 7.387, 18.697], [1.356, 4.868, 18.72], [-0.476, 6.273, 21.859], [-4.963, 9.175, 20.553], [-2.774, 2.922, 22.013], [-7.022, 6.241, 20.536], [-3.876, 6.242, 21.787], [0.609, 3.073, 21.743], [-1.858, 9.401, 21.714], [2.958, 6.036, 21.762], [-0.87, 4.131, 24.762], [-5.995, 7.714, 24.256], [1.308, 6.808, 24.736], [-3.883, 10.616, 24.508]]}}, {"contact_face": "(0001)", "contact_strains_percent": [-3.6, -5.3], "area_angstrom2": 107.2, "formula": "Al23Ga24Sb51Y58", "electron_barrier_eV": 0.34, "hole_barrier_eV": 0.51, "interface_energy_J_per_m2": -2.29, "rough_electron_barriers_at_the_semiconductors_upper_and_lower_faces_from_the_field_in_its_middle_eV": [0.19, 0.48], "depth_of_the_deepest_atom_whose_bonding_differs_from_the_bulks_angstrom": 4.5, "k_mesh": [4, 2, 1], "largest_force_eV_per_angstrom": 0.071, "relaxation_settled": true, "thickest_mixed_layer_angstrom": 4.6, "contact_atoms": 58, "contact_atoms_over_3.6_angstrom_from_the_semiconductors": 20, "structure_from_the_learned_potential": {"lattice_angstrom": [[0.0, 6.152, 0.0], [-17.433, 0.0, 0.0], [-2.32, -1.764, 42.894]], "species": ["Y", "Y", "Y", "Y", "Y", "Y", "Y", "Y", "Y", "Y", "Ga", "Ga", "Ga", "Sb", "Ga", "Sb", "Y", "Y", "Y", "Y", "Y", "Y", "Y", "Y", "Sb", "Sb", "Sb", "Sb", "Sb", "Sb", "Sb", "Sb", "Al", "Al", "Al", "Al", "Ga", "Ga", "Ga", "Ga", "Sb", "Sb", "Sb", "Sb", "Sb", "Al", "Sb", "Al", "Sb", "Al", "Sb", "Al", "Ga", "Sb", "Ga", "Sb", "Ga", "Sb", "Ga", "Sb", "Sb", "Al", "Sb", "Al", "Sb", "Al", "Sb", "Al", "Ga", "Sb", "Ga", "Sb", "Ga", "Sb", "Ga", "Sb", "Sb", "Al", "Sb", "Al", "Sb", "Al", "Sb", "Al", "Ga", "Sb", "Ga", "Sb", "Ga", "Sb", "Ga", "Sb", "Al", "Al", "Al", "Sb", "Sb", "Sb", "Al", "Sb", "Ga", "Sb", "Sb", "Sb", "Y", "Sb", "Y", "Y", "Y", "Ga", "Al", "Sb", "Y", "Y", "Y", "Ga", "Ga", "Y", "Y", "Al", "Y", "Sb", "Sb", "Sb", "Sb", "Al", "Y", "Y", "Y", "Y", "Y", "Y", "Y", "Y", "Y", "Y", "Y", "Y", "Y", "Y", "Y", "Y", "Y", "Y", "Y", "Y", "Y", "Y", "Y", "Y", "Y", "Y", "Y", "Y", "Y", "Y"], "cartesian_positions_angstrom": [[-3.57, 0.111, -17.724], [-5.158, 3.197, -17.62], [-8.658, 3.376, -17.338], [-0.105, 0.374, -17.328], [-14.022, 0.342, -17.232], [-12.113, 3.255, -17.187], [-15.638, 3.39, -16.832], [-10.544, 0.147, -16.72], [-1.891, 3.339, -16.666], [-6.885, 0.21, -16.728], [-6.63, 3.7, -15.256], [-2.2, 0.137, -15.274], [-4.318, 4.828, -14.916], [-13.089, 4.902, -14.676], [-8.734, 5.008, -14.629], [-17.369, 4.79, -14.548], [-13.099, 1.831, -14.055], [-4.409, 1.825, -14.105], [-8.707, 1.897, -14.009], [-17.405, 1.76, -13.902], [-10.8, 4.851, -12.446], [-6.53, 4.851, -12.436], [-2.346, 4.831, -12.452], [-15.206, 4.826, -12.286], [-10.935, 1.751, -12.004], [-6.529, 1.702, -11.945], [-2.254, 1.738, -11.962], [-15.178, 1.711, -11.909], [-17.437, 4.674, -9.943], [-8.71, 4.672, -9.947], [-13.044, 4.679, -9.919], [-4.374, 4.683, -9.924], [-10.883, 3.048, -9.682], [-6.533, 3.05, -9.678], [-2.19, 3.067, -9.676], [-15.244, 3.069, -9.617], [-0.006, 6.101, -7.694], [-8.714, 6.099, -7.693], [-13.062, 6.115, -7.68], [-4.359, 6.123, -7.68], [-10.885, 1.481, -7.573], [-2.175, 1.488, -7.574], [-6.542, 1.482, -7.568], [-15.252, 1.465, -7.551], [-13.075, 4.62, -5.448], [-15.254, 3.076, -5.448], [-8.716, 4.62, -5.448], [-10.896, 3.076, -5.448], [-4.358, 4.62, -5.448], [-6.537, 3.076, -5.448], [0.0, 4.62, -5.448], [-2.179, 3.076, -5.448], [-13.075, 0.0, -3.269], [-15.254, 1.532, -3.269], [-8.716, 0.0, -3.269], [-10.896, 1.532, -3.269], [-4.358, 0.0, -3.269], [-6.537, 1.532, -3.269], [0.0, 0.0, -3.269], [-2.179, 1.532, -3.269], [-13.075, 4.62, -1.09], [-15.254, 3.076, -1.09], [-8.716, 4.62, -1.09], [-10.896, 3.076, -1.09], [-4.358, 4.62, -1.09], [-6.537, 3.076, -1.09], [0.0, 4.62, -1.09], [-2.179, 3.076, -1.09], [-13.075, 0.0, 1.09], [-15.254, 1.532, 1.09], [-8.716, 0.0, 1.09], [-10.896, 1.532, 1.09], [-4.358, 0.0, 1.09], [-6.537, 1.532, 1.09], [0.0, 0.0, 1.09], [-2.179, 1.532, 1.09], [-13.075, 4.62, 3.269], [-15.254, 3.076, 3.269], [-8.716, 4.62, 3.269], [-10.896, 3.076, 3.269], [-4.358, 4.62, 3.269], [-6.537, 3.076, 3.269], [0.0, 4.62, 3.269], [-2.179, 3.076, 3.269], [-13.075, 0.0, 5.448], [-15.254, 1.532, 5.448], [-8.716, 0.0, 5.448], [-10.896, 1.532, 5.448], [-4.358, 0.0, 5.448], [-6.537, 1.532, 5.448], [0.0, 0.0, 5.448], [-2.179, 1.532, 5.448], [-15.305, 3.236, 7.416], [-6.651, 3.16, 7.501], [-10.913, 3.045, 7.57], [-4.307, 4.607, 7.657], [-13.03, 4.709, 7.645], [-8.812, 4.755, 7.698], [-2.033, 3.008, 7.732], [-0.016, 4.784, 7.848], [-4.266, 0.253, 9.663], [-15.062, 1.827, 9.682], [-6.628, 1.768, 9.786], [-10.985, 1.869, 9.929], [-14.974, 4.981, 10.038], [-2.026, 1.665, 10.227], [-6.899, 4.875, 10.183], [-10.99, 4.981, 10.17], [-1.444, 4.719, 11.107], [-16.974, 0.68, 11.286], [-16.346, 3.02, 11.841], [-4.379, 4.904, 12.15], [-13.16, 2.025, 12.097], [-4.624, 1.864, 12.185], [-8.776, 1.901, 12.04], [-8.89, 5.039, 12.105], [-13.092, 5.15, 12.324], [-1.074, 1.932, 13.593], [-15.726, 5.268, 13.646], [-10.776, 5.506, 13.731], [-6.826, 5.112, 13.948], [-10.887, 2.237, 14.202], [-1.273, 5.072, 14.373], [-15.455, 2.188, 14.592], [-6.699, 2.045, 14.469], [-12.991, 4.049, 14.612], [-12.923, 0.644, 15.892], [-3.912, 3.625, 15.576], [-9.123, 0.706, 16.3], [-2.363, 0.634, 16.767], [-16.468, 0.409, 16.917], [-0.436, 3.453, 16.849], [-10.967, 3.896, 16.852], [-7.347, 3.682, 17.072], [-14.448, 3.781, 17.201], [-5.684, 0.464, 16.929], [-16.334, 4.54, 19.966], [-14.571, 1.432, 19.772], [-2.346, 4.661, 19.625], [-0.616, 1.517, 19.887], [-5.78, 4.683, 19.863], [-4.05, 1.662, 19.691], [-9.316, 4.595, 19.805], [-7.636, 1.474, 19.648], [-12.754, 4.561, 20.021], [-11.135, 1.478, 19.448], [-16.309, 2.513, 22.913], [-14.496, 5.597, 22.885], [-2.389, 2.604, 22.908], [-0.606, 5.672, 22.768], [-5.8, 2.492, 22.514], [-4.065, 5.743, 22.62], [-9.349, 2.551, 22.588], [-7.684, 5.573, 22.588], [-12.808, 2.513, 22.758], [-11.05, 5.572, 22.941]]}, "structure_relaxed_in_r2scan": {"lattice_angstrom": [[0.0, 6.152, 0.0], [-17.433, 0.0, 0.0], [-2.348, -1.786, 42.856]], "species": ["Y", "Y", "Y", "Y", "Y", "Y", "Y", "Y", "Y", "Y", "Ga", "Ga", "Ga", "Sb", "Ga", "Sb", "Y", "Y", "Y", "Y", "Y", "Y", "Y", "Y", "Sb", "Sb", "Sb", "Sb", "Sb", "Sb", "Sb", "Sb", "Al", "Al", "Al", "Al", "Ga", "Ga", "Ga", "Ga", "Sb", "Sb", "Sb", "Sb", "Sb", "Al", "Sb", "Al", "Sb", "Al", "Sb", "Al", "Ga", "Sb", "Ga", "Sb", "Ga", "Sb", "Ga", "Sb", "Sb", "Al", "Sb", "Al", "Sb", "Al", "Sb", "Al", "Ga", "Sb", "Ga", "Sb", "Ga", "Sb", "Ga", "Sb", "Sb", "Al", "Sb", "Al", "Sb", "Al", "Sb", "Al", "Ga", "Sb", "Ga", "Sb", "Ga", "Sb", "Ga", "Sb", "Al", "Al", "Al", "Sb", "Sb", "Sb", "Al", "Sb", "Ga", "Sb", "Sb", "Sb", "Y", "Sb", "Y", "Y", "Y", "Ga", "Al", "Sb", "Y", "Y", "Y", "Ga", "Ga", "Y", "Y", "Al", "Y", "Sb", "Sb", "Sb", "Sb", "Al", "Y", "Y", "Y", "Y", "Y", "Y", "Y", "Y", "Y", "Y", "Y", "Y", "Y", "Y", "Y", "Y", "Y", "Y", "Y", "Y", "Y", "Y", "Y", "Y", "Y", "Y", "Y", "Y", "Y", "Y"], "cartesian_positions_angstrom": [[-3.508, 0.198, -17.718], [-5.156, 3.244, -17.563], [-8.686, 3.338, -17.317], [-0.084, 0.395, -17.298], [-13.983, 0.341, -17.287], [-12.139, 3.24, -17.187], [-15.597, 3.431, -16.802], [-10.571, 0.135, -16.69], [-1.82, 3.412, -16.76], [-6.877, 0.178, -16.824], [-6.663, 3.767, -15.255], [-2.195, 0.097, -15.26], [-4.325, 4.828, -14.912], [-13.117, 4.916, -14.662], [-8.762, 5.027, -14.616], [-17.376, 4.794, -14.519], [-13.108, 1.836, -14.105], [-4.399, 1.83, -14.166], [-8.738, 1.922, -14.062], [-17.442, 1.768, -13.949], [-10.831, 4.868, -12.408], [-6.559, 4.856, -12.379], [-2.334, 4.861, -12.399], [-15.209, 4.878, -12.259], [-10.938, 1.77, -12.03], [-6.54, 1.717, -11.988], [-2.273, 1.764, -11.987], [-15.207, 1.757, -11.959], [-17.448, 4.676, -9.919], [-8.718, 4.653, -9.927], [-13.06, 4.669, -9.902], [-4.396, 4.683, -9.905], [-10.896, 3.034, -9.689], [-6.538, 3.023, -9.686], [-2.21, 3.072, -9.68], [-15.264, 3.054, -9.629], [-0.017, 6.108, -7.678], [-8.718, 6.093, -7.683], [-13.068, 6.113, -7.666], [-4.368, 6.121, -7.67], [-10.889, 1.474, -7.575], [-2.188, 1.49, -7.579], [-6.552, 1.476, -7.567], [-15.258, 1.461, -7.556], [-13.075, 4.62, -5.448], [-15.254, 3.076, -5.448], [-8.716, 4.62, -5.448], [-10.896, 3.076, -5.448], [-4.358, 4.62, -5.448], [-6.537, 3.076, -5.448], [0.0, 4.62, -5.448], [-2.179, 3.076, -5.448], [-13.075, 0.0, -3.269], [-15.254, 1.532, -3.269], [-8.716, 0.0, -3.269], [-10.896, 1.532, -3.269], [-4.358, 0.0, -3.269], [-6.537, 1.532, -3.269], [0.0, 0.0, -3.269], [-2.179, 1.532, -3.269], [-13.075, 4.62, -1.09], [-15.254, 3.076, -1.09], [-8.716, 4.62, -1.09], [-10.896, 3.076, -1.09], [-4.358, 4.62, -1.09], [-6.537, 3.076, -1.09], [0.0, 4.62, -1.09], [-2.179, 3.076, -1.09], [-13.075, 0.0, 1.09], [-15.254, 1.532, 1.09], [-8.716, 0.0, 1.09], [-10.896, 1.532, 1.09], [-4.358, 0.0, 1.09], [-6.537, 1.532, 1.09], [0.0, 0.0, 1.09], [-2.179, 1.532, 1.09], [-13.075, 4.62, 3.269], [-15.254, 3.076, 3.269], [-8.716, 4.62, 3.269], [-10.896, 3.076, 3.269], [-4.358, 4.62, 3.269], [-6.537, 3.076, 3.269], [0.0, 4.62, 3.269], [-2.179, 3.076, 3.269], [-13.075, 0.0, 5.448], [-15.254, 1.532, 5.448], [-8.716, 0.0, 5.448], [-10.896, 1.532, 5.448], [-4.358, 0.0, 5.448], [-6.537, 1.532, 5.448], [0.0, 0.0, 5.448], [-2.179, 1.532, 5.448], [-15.31, 3.216, 7.435], [-6.628, 3.14, 7.519], [-10.911, 3.04, 7.575], [-4.317, 4.607, 7.64], [-13.043, 4.702, 7.631], [-8.798, 4.729, 7.678], [-2.046, 3.008, 7.724], [-0.02, 4.777, 7.835], [-4.304, 0.224, 9.673], [-15.016, 1.835, 9.702], [-6.678, 1.789, 9.81], [-10.925, 1.905, 9.953], [-14.978, 4.994, 10.049], [-2.04, 1.658, 10.187], [-6.914, 4.899, 10.194], [-10.994, 5.016, 10.145], [-1.441, 4.68, 11.127], [-17.016, 0.713, 11.239], [-16.292, 3.007, 11.897], [-4.37, 4.914, 12.163], [-13.122, 2.021, 12.092], [-4.623, 1.872, 12.17], [-8.742, 1.927, 12.101], [-8.904, 5.068, 12.096], [-13.104, 5.134, 12.315], [-1.086, 1.955, 13.643], [-15.707, 5.31, 13.654], [-10.756, 5.444, 13.791], [-6.833, 5.094, 13.963], [-10.877, 2.226, 14.232], [-1.278, 5.089, 14.374], [-15.447, 2.232, 14.643], [-6.666, 2.039, 14.498], [-12.985, 4.028, 14.625], [-12.927, 0.672, 15.956], [-3.864, 3.607, 15.674], [-9.108, 0.656, 16.348], [-2.379, 0.646, 16.746], [-16.5, 0.41, 16.918], [-0.388, 3.467, 16.838], [-10.948, 3.865, 16.843], [-7.293, 3.677, 17.107], [-14.449, 3.795, 17.226], [-5.742, 0.45, 16.969], [-16.344, 4.556, 19.987], [-14.608, 1.414, 19.799], [-2.373, 4.683, 19.549], [-0.652, 1.561, 19.866], [-5.816, 4.724, 19.966], [-4.058, 1.713, 19.687], [-9.304, 4.65, 19.733], [-7.626, 1.528, 19.704], [-12.731, 4.531, 20.008], [-11.152, 1.472, 19.488], [-16.318, 2.518, 22.865], [-14.478, 5.625, 22.802], [-2.362, 2.662, 22.864], [-0.623, 5.728, 22.709], [-5.78, 2.484, 22.559], [-4.036, 5.781, 22.587], [-9.364, 2.577, 22.527], [-7.719, 5.587, 22.601], [-12.807, 2.535, 22.731], [-11.06, 5.609, 22.882]]}}], "notes_on_the_results": {"notes": ["in all of its cells the two crystals have mixed, so the interface isn't abrupt: the barrier there is that of the mixed layer found, and not of the contact's own crystal and face, and the interface energy includes the heat of that reaction, as far as this thin cell and short search let it go", "the search could add or remove atoms at the chemical potentials given, as if from a reservoir, and the interface energy includes what that gained; had the two crystals been their only source, with pure elements left over or the alloy's proportions shifted, the same cells would give −2.29 J/m², or less if those elements reacted in turn"]}, "run_times": ["structure search with the learned potential PET-MAD, 3 runs (117 to 156 atoms): 719 to 1,088 s each on 16 vCPUs (AMD EPYC).", "r²SCAN relaxation in our DFT code, 2 runs (117 to 156 atoms): 150 to 233 s each on 16 vCPUs (AMD EPYC).", "r²SCAN single point in our DFT code (117 atoms): 1,114 s on 16 vCPUs (AMD EPYC).", "r²SCAN single point in our DFT code (156 atoms): 148 s on 60 vCPUs (AMD EPYC)."]}